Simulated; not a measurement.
{"formula": "Y3Al5O12", "space_group": "Ia-3d", "property": "sound speeds, the Debye temperature, and rough estimates of the thermal conductivity", "method": {"name": "Christoffel's equation for sound, starting from the crystal as relaxed in rev-vdW-DF2", "program": "VASP 6.6.1", "run_in": "rev-vdW-DF2", "by_quantity": ["Debye temperature, longitudinal speed of sound, transverse speed of sound: rev-vdW-DF2, from the elastic constants"], "in_general": "The elastic constants, from strained cells in the ground state's own method, give the speeds and the Debye temperature. Cahill's model gives the conductivity of a glass, and Slack's formula a rough one for the crystal, with no scattering calculated and the anharmonicity guessed from Poisson's ratio. In our test on 51 measured crystals, with r²SCAN's elastic constants, Slack's was typically off by a factor of 2.6, either way. The ground state's own program gives the stresses. Our own scripts fit the elastic constants to them, and apply the published formulas."}, "values": {"longitudinal_sound_speed_of_a_polycrystal_in_km/s": 8.41, "shear_sound_speed_of_a_polycrystal_in_km/s": 4.85, "Debye_mean_of_the_sound_speeds_in_km/s": 5.38, "highest_sound_speed_in_any_direction_in_km/s": 8.44, "lowest_sound_speed_in_any_direction_in_km/s": 4.79, "acoustic_impedance_of_a_polycrystal_in_MRayl": 37.9, "Debye_temperature_from_the_elastic_constants_in_K": 722, "least_lattice_thermal_conductivity_at_300_K_by_Cahill's_model_in_W/(m_K)": 1.48, "lattice_thermal_conductivity_at_300_K_by_Slack's_formula_in_W/(m_K)": 6.3}, "structure": {"cell": {"a": 12.052}, "sites": [["Y", "24c", 0.125, 0, 0.25], ["Al", "16a", 0, 0, 0], ["Al", "24d", 0.375, 0, 0.25], ["O", "96h", 0.0304, 0.0511, 0.649]], "relaxed_in": "rev-vdW-DF2", "starting_structure": "a measured one from the Crystallography Open Database"}, "notes_on_the_results": {"notes": ["Sound, from the elastic constants by VASP's rev-vdW-DF2: in a polycrystal 8.41 km/s lengthwise and 4.85 in shear, from a bulk modulus of 177 GPa, a shear modulus of 106 GPa and a density of 4.50 g/cm³. Its acoustic impedance is 37.9 MRayl.", "The three waves' speeds in km/s are 8.36, 4.89 and 4.89 along a. Over all directions they range from 4.79 to 8.44.", "Debye temperature: 722 K, from a mean speed of 5.38 km/s, which is over the single crystal's directions and weights the slowest waves most.", "Cahill's model gives 1.48 W/(m K) at 300 K for the conductivity that its lattice would have as a glass, which is roughly the least that it could have.", "Slack's formula gives 6.3 W/(m K) at 300 K, for 80 atoms in the primitive cell and a Grüneisen parameter of 1.50, which is only guessed from Poisson's ratio, 0.25. No scattering of phonons was calculated."]}, "run_times": {"this_calculation": ["The learned potential PET-OMat, finite-difference Hessian to precondition DFT's relaxation, 2 runs (80 atoms): 35 s each on 4 vCPUs (AMD EPYC).", "VASP, rev-vdW-DF2 relaxation in a fixed cell for the elastic constants, 2 runs (80 atoms, 3×3×3 k-mesh): 1.8 h (8 steps) and 1.9 h (10 steps) on 32 vCPUs.", "Together these used 118 vCPU-hours."]}}